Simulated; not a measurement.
{"formula": "CuSbAsTe", "space_group": "R-3m", "property": "band gap", "method": {"name": "HSE06, without phonons or spin–orbit coupling, but for the values that name the coupling", "program": "dft", "known_error": "In our tests HSE06 closed several narrow gaps, of up to 0.3 eV, and an optical one of 0.75 eV. A zero can also be false where the real crystal has a lower symmetry."}, "notes": ["The calculation keeps the crystal's symmetry, so it could miss a gap that needs orbitals or charges to order, or atoms to pair."], "values": {"band_gap_eV": 0.0, "band_gap_with_spin_orbit_eV": 0.0}, "structure": {"cell": {"a": 3.923, "c": 46.64}, "sites": [["Cu", "6c", 0, 0, 0.1815], ["Sb", "6c", 0, 0, 0.3959], ["As", "6c", 0, 0, 0.3019], ["Te", "6c", 0, 0, 0.1262]], "relaxed_in": "r²SCAN+rVV10", "starting_structure": "a calculated one from the Alexandria database"}, "ground_state": {"method": "r²SCAN+rVV10", "program": "dft", "energy_above_hull_meV_per_atom": 29, "band_gap_eV": 0.0, "band_gap_with_spin_orbit_eV": 0.0, "magnetic_order": "none"}, "notes_on_the_results": {"notes": ["When HSE06 is made self-consistent with spin–orbit coupling, there is still no gap."]}, "run_times": {"this_property": ["HSE06 single point with band energies (8 atoms, 100 k-points, bands at 2 k-points): 33 s on 16 vCPUs (AMD EPYC).", "HSE06 single point (8 atoms, 100 k-points): 16 s on 16 vCPUs (AMD EPYC).", "r²SCAN+SOC single point with band energies (8 atoms, 169 k-points, with a search for the band edges over many further k-points): 15 s on 16 vCPUs (AMD EPYC).", "HSE06+SOC single point with band energies (8 atoms, 100 k-points, bands at 4 k-points): 2.3 min on 32 vCPUs (AMD EPYC).", "r²SCAN single point, 2 runs (8 atoms): 4 s (49 k-points) and 13 s (578 k-points) on 4 vCPUs (AMD EPYC).", "r²SCAN single point with band energies (8 atoms, 200 k-points, bands at 148 k-points): 9 s on 16 vCPUs (AMD EPYC).", "Together these used 95 vCPU-minutes."]}}